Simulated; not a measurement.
{"formula": "RbLiTiO3", "space_group": "Cmcm", "property": "effective masses", "method": {"name": "r²SCAN without spin–orbit coupling or phonons, as the bare bands' conductivity masses, averaged over each edge's carriers at 300 K", "program": "The DFT code and BoltzTraP2 26.3.1", "known_error": "In our tests against HSE06 with spin–orbit coupling, r²SCAN's mean masses were 8% off for the electrons of 12 semiconductors and 13% off for the holes of nine, which were mostly too light."}, "notes": ["A carrier's mass is the harmonic mean over directions.", "The distance to the next band is the least at one k-point, among the states within 0.1 eV of the edge.", "Coordinates of k are in the reciprocal axes of the conventional cell.", "The remaining notes are on the crystal's structure and ground state.", "In a wide-gap oxide of Ti, V, Nb, Ta, Mo or W, the gap in r²SCAN is typically 0 to 15% below the measured edge of absorption, by our tests."], "structure": {"cell": {"a": 5.619, "b": 10.271, "c": 5.485}, "sites": [["Rb", "4c", 0, 0.2305, 0.25], ["Li", "4c", 0, 0.9299, 0.25], ["Ti", "4c", 0, 0.5552, 0.25], ["O", "4c", 0, 0.7254, 0.25], ["O", "8e", 0.2717, 0, 0]], "relaxed_in": "r²SCAN", "starting_structure": "a calculated one, made by putting other elements into a structure from the Materials Project or the Crystallography Open Database and relaxing it with the learned potential PET-OMat"}, "values": {"electron_mass_mₑ": 2.1, "electron_masses_by_direction_mₑ": {"along c": 1.2, "along a": 2.0, "along b": 17}, "electron_density_of_states_mass_mₑ": 2.9, "effective_density_of_conduction_states_at_300_K_per_cm3": 1.2e+20, "conduction_bottom_at": "Γ", "distance_to_the_next_conduction_band_eV": 0.79, "hole_mass_mₑ": 2.2, "hole_masses_by_direction_mₑ": {"along c": 0.95, "along a": 5.9, "along b": 6.0}, "hole_density_of_states_mass_mₑ": 6.0, "effective_density_of_valence_states_at_300_K_per_cm3": 3.7e+20, "valence_top_at": "zone-boundary point k = (0, 1, 0)", "distance_to_the_next_valence_band_eV": 0.0}, "ground_state": {"method": "r²SCAN", "program": "dft", "energy_above_hull_meV_per_atom": 25, "magnetic_order": "none"}, "notes_on_the_results": {"notes": ["The remaining notes are on the crystal's structure and ground state.", "The crystal's relaxation began in space group C2/c with 12 atoms in the primitive cell, and ended within 0.03 Å of the higher symmetry of space group Cmcm."]}, "run_times": {"this_property": ["r²SCAN single point with band energies, 2 runs (12 atoms, 64 k-points): 10 s (bands at 1 k-point) and 22 s (bands at 103 k-points) on 4 vCPUs (Intel Xeon).", "r²SCAN single point with band energies, 4 runs (12 atoms, 64 k-points): from 4 s (bands at 268 k-points) to 20 s (bands at 320 k-points) on 16 vCPUs, summing to 47 s.", "BoltzTraP2, band interpolation and Boltzmann transport (12 atoms, 6 bands, 630 irreducible k-points): 7 s on 4 vCPUs (AMD EPYC).", "Together these used 15 vCPU-minutes."]}}